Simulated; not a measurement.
{"property": "core-level binding energies and their shifts (XPS)", "surface": "bare cubic TaN(100), distorted", "species": "CF2 (difluorocarbene), after a reaction on the surface. It is split into C (bonded to the surface's N and Ta) and 2 × F (bonded to the surface's Ta). Within the adsorbate 2 C–F bonds opened. Within the slab 3 Ta–N bonds opened.", "structure_from": "r²SCAN+rVV10 in our DFT code relaxed it, after a search with a learned potential. That search was for the whole adsorbate and met this product on the way, so other products may lie lower, and the barrier to it wasn't calculated. In that functional it lies at -7.84 eV from the clean slab and the free adsorbate.", "series": ["Core levels of the products of the adsorption of CFx on bare cubic TaN(100), distorted, changing the number of F", "Core levels of the products of the adsorption of CF2 on the bare (100) faces of cubic nitrides and carbides, changing the compound"], "slab": "The slab was cut from the bulk crystal, with 3 atomic layers. The lowest is held at the bulk's places. The best arrangements from annealing with the learned potential PET-MAD-S were at most 0.01 eV lower in DFT. Here its cell has 48 Ta, 48 N, C and 2 F in all, on 1.54 nm², which makes 0.65 of the added species per nm². Real cubic TaN has vacancies. This perfect, thin slab distorts, which lifts one top N in four and lowers the energy by about 0.17 eV for each top Ta. That pattern is this cell's, not a measured one, and an adsorbate can change it. The clean face is metastable, as a rearranged form of a slab of 64 atoms lies about 0.9 eV lower in r²SCAN+rVV10.", "definition": "A binding energy is the energy that takes one electron out of that atom's core shell, with the other electrons relaxed and the nuclei held, as in the main line of an X-ray photoelectron spectrum (XPS). It counts from the Fermi level. For a shift from a gas, the clean face's work function is added. A shift is this line less the other, so that a positive one is a higher binding energy. Its initial-state part is the change in the depth of the shell's Kohn–Sham level without a hole, and its final-state part is the rest, which is negative where the hole is better screened. Satellites, multiplets and vibrations are left out.", "method": "Plane-wave PAW DFT in VASP 6.6.1, in r²SCAN, RPBE and PBEsol, all on that one structure, with a cutoff of 450 eV, real-space projectors, Gaussian smearing of 0.15 eV, a Γ-centred 3×3 mesh, and the Coulomb kernel cut off across the vacuum. The PAW files are Ta_pv, N_GW, C and F. Each energy is the difference of two self-consistent total energies, with and without the hole (ΔSCF). The hole is spherical and has no spin, and the rest of the core is frozen. The runs have no spin. The electron goes to the Fermi level. Our own classical correction, for a charge and its mirror image with the calculated dipole, takes out the repulsion of the hole's periodic images. Charges are Bader's, from critic2, and count the hole's own. They're only a rough guide to a shift, since a hole makes its atom's basin swell, and the border between two atoms of one element moves easily. So a species' gain of Bader electrons overstates what the hole draws from the slab, most of all where its atom is bonded to the surface. A bond here is a distance within about 0.4 Å of the sum of two covalent radii.", "scale": "The calculation gives only differences, so each functional is made to match one measured line of each element, which no shift depends on: F 1s at 694.31 eV in HF gas (as given by Beach, 1985); C 1s at 290.84 eV in CH4 gas (as given by Wang and Chong, 2025); Ta 4f7/2 at 21.6 eV from the Fermi level in tantalum (as given by the X-Ray Data Booklet); N 1s at 405.52 eV in NH3 gas (as given by Jana and Herbert, 2023).", "known_errors": "Our lab check was on faces of metals, clean and with atoms or small molecules. r²SCAN missed 19 measured shifts of the substrate's own top atoms by 0.07 eV on average, or 20% of their mean size (RPBE by 0.06 eV and PBEsol by 0.06 eV), and by 0.1 at most, and had the right sign in 15 of the 15 of 0.2 eV or more. It missed 34 binding energies by 0.20 eV on average, or 0.05% (RPBE by 0.26 eV and PBEsol by 0.27 eV), and by 0.7 at most. In a change of those from one species or surface to another it missed by 0.29 eV, or 23% of the changes' mean size. That met our own marks. It had no case like this one, with such a species on this sort of substrate, so these values' errors may be larger. The scale of Ta is set in a metallic crystal, and carries over to other materials less well. On such scales r²SCAN's binding energies of gases were off from measurements by -0.1 to +0.1 eV for Sn, -1.2 to -0.3 eV for Ti, -1.1 to -0.3 eV for Cr, +0.3 to +0.4 eV for Fe and +0.2 to +0.9 eV for Co (at most 0.3%), and no other element was tested. A distance between such a line and another element's has that error too, and shifts between like compounds should be surer. On the molecules by which we chose the PAW files, r²SCAN's shifts differed on average from those of all-electron PySCF, whose whole core relaxes, by 0.03 eV for F (3%; 8 molecules; 0.01 eV in the final-state part alone), 0.05 eV for C (1%; 10 molecules; 0.03 eV in the final-state part alone), 0.19 eV for Ta (6%; 3 molecules; 0.07 eV in the final-state part alone) and 0.04 eV for N (1%; 8 molecules; 0.02 eV in the final-state part alone). In tests on Al, Cu or Ru, a line moved by 0.02 eV on average and 0.07 at most with the holes twice as far apart, at the same coverage (6 holes, in PBEsol); by 0.01 eV on average and 0.02 at most with a finer k-mesh (6 holes, in PBEsol); by 0.04 eV on average and 0.14 at most with a cutoff of 600 eV and exact projectors (6 holes, in r²SCAN). At the top of a tall species the holes' distance moved one by 0.11 eV. No thicker slab of a metal was tested. No shift of a surface species from a free molecule was checked against measurements, and such a one also has the error of the face's vacuum level. The lines are for this coverage, and include the field of the species in the other cells. In three PBEsol tests outside metals, a quarter of the coverage moved a line by 0.14 to 0.37 eV, or 14 to 27% of the species' change to the vacuum level. A line also depends on its structure: bonds 0.02 Å shorter moved one molecule's Hf 4f by 0.22 eV.", "substrate": {"about": "Its own lines are of a hole in a supercell of 128 atoms of the bulk crystal, at the slab's calculated lattice. The scales' crystals have lattices of their own, so even a pure metal's line can differ a little from the one that sets its scale.", "doubt": "Ta's levels in the clean slab's middle lie 0.8 eV higher than the bulk's, from the Fermi level in r²SCAN. So the slab is probably too thin, or too distorted, and its lines and shifts may be off by as much.", "binding_energy_eV": {"Ta 4f7/2": {"r²SCAN": 24.02, "RPBE": 23.92, "PBEsol": 23.89}, "N 1s": {"r²SCAN": 398.42, "RPBE": 398.45, "PBEsol": 398.64}}, "clean_face's_work_function_eV": {"r²SCAN": 3.28, "RPBE": 3.18, "PBEsol": 3.49}, "work_function_with_the_species_in_r²SCAN_eV": 3.99}, "lines": [{"line": "F 1s", "atom": "F1", "which_is": "F, bonded to Ta of the surface", "atoms_like_it_with_itself": 2, "bond_lengths_ang": {"surface Ta": [1.91]}, "height_over_the_clean_face's_outermost_heavy_atom_ang": 1.4, "binding_energy_eV": {"r²SCAN": 684.27, "RPBE": 684.23, "PBEsol": 684.24}, "shifts": [{"from": "free CF2's F bonded to C", "eV": {"r²SCAN": -7.94, "RPBE": -7.93, "PBEsol": -7.8}, "initial-state_part_in_r²SCAN_eV": -4.21, "final-state_part_in_r²SCAN_eV": -3.73}], "in_r²SCAN": {"bader_charge_without_and_with_the_hole_e": [-0.69, 0.0], "species'_gain_of_bader_electrons_with_the_hole": 0.32, "correction_for_the_hole's_images_already_included_eV": -0.02}}, {"line": "C 1s", "atom": "C2", "which_is": "C, bonded to N and 5 Ta of the surface", "atoms_like_it_with_itself": 1, "bond_lengths_ang": {"surface N": [1.38], "surface Ta": [2.16, 2.17, 2.35, 2.36, 2.77]}, "height_over_the_clean_face's_outermost_heavy_atom_ang": 0.2, "binding_energy_eV": {"r²SCAN": 284.16, "RPBE": 284.17, "PBEsol": 284.36}, "shifts": [{"from": "free CF2's C bonded to 2 F", "eV": {"r²SCAN": -10.76, "RPBE": -10.52, "PBEsol": -10.27}, "initial-state_part_in_r²SCAN_eV": -4.79, "final-state_part_in_r²SCAN_eV": -5.97}], "in_r²SCAN": {"bader_charge_without_and_with_the_hole_e": [-0.59, -1.07], "species'_gain_of_bader_electrons_with_the_hole": 1.49, "correction_for_the_hole's_images_already_included_eV": 0.0}}, {"line": "Ta 4f7/2", "atom": "Ta3", "which_is": "surface Ta bonded to 5 N, and to C of the species", "atoms_like_it_with_itself": 1, "bond_lengths_ang": {"N": [2.18, 2.19, 2.24, 2.24, 2.33], "species C": [2.77]}, "height_over_the_clean_face's_outermost_heavy_atom_ang": -2.6, "binding_energy_eV": {"r²SCAN": 23.42, "RPBE": 23.3, "PBEsol": 23.26}, "shifts": [{"from": "the substrate's own line", "eV": {"r²SCAN": -0.61, "RPBE": -0.62, "PBEsol": -0.63}, "initial-state_part_in_r²SCAN_eV": -0.86, "final-state_part_in_r²SCAN_eV": 0.25}], "in_r²SCAN": {"bader_charge_without_and_with_the_hole_e": [1.45, 0.93], "correction_for_the_hole's_images_already_included_eV": 0.0}}, {"line": "Ta 4f7/2", "atom": "Ta4", "which_is": "surface Ta bonded to 5 N, and to C of the species", "atoms_like_it_with_itself": 2, "bond_lengths_ang": {"N": [2.05, 2.17, 2.23, 2.29, 2.3], "species C": [2.35]}, "height_over_the_clean_face's_outermost_heavy_atom_ang": -0.6, "binding_energy_eV": {"r²SCAN": 24.05, "RPBE": 23.85, "PBEsol": 23.8}, "shifts": [{"from": "the substrate's own line", "eV": {"r²SCAN": 0.03, "RPBE": -0.06, "PBEsol": -0.09}, "initial-state_part_in_r²SCAN_eV": -0.14, "final-state_part_in_r²SCAN_eV": 0.17}], "in_r²SCAN": {"bader_charge_without_and_with_the_hole_e": [1.89, 1.39], "correction_for_the_hole's_images_already_included_eV": 0.0}}, {"line": "N 1s", "atom": "N5", "which_is": "surface N bonded to 2 Ta, and to C of the species", "atoms_like_it_with_itself": 1, "bond_lengths_ang": {"Ta": [2.05, 2.05], "species C": [1.38]}, "height_over_the_clean_face's_outermost_heavy_atom_ang": 0.8, "binding_energy_eV": {"r²SCAN": 397.33, "RPBE": 397.32, "PBEsol": 397.48}, "shifts": [{"from": "the substrate's own line", "eV": {"r²SCAN": -1.1, "RPBE": -1.13, "PBEsol": -1.16}, "initial-state_part_in_r²SCAN_eV": -1.33, "final-state_part_in_r²SCAN_eV": 0.23}], "in_r²SCAN": {"bader_charge_without_and_with_the_hole_e": [-1.32, -1.24], "correction_for_the_hole's_images_already_included_eV": 0.0}}, {"line": "Ta 4f7/2", "atom": "Ta6", "which_is": "surface Ta bonded to 4 N, and to C of the species", "atoms_like_it_with_itself": 2, "bond_lengths_ang": {"N": [2.13, 2.23, 2.26, 2.26], "species C": [2.16]}, "height_over_the_clean_face's_outermost_heavy_atom_ang": -0.7, "binding_energy_eV": {"r²SCAN": 23.63, "RPBE": 23.48, "PBEsol": 23.45}, "shifts": [{"from": "the substrate's own line", "eV": {"r²SCAN": -0.39, "RPBE": -0.43, "PBEsol": -0.44}, "initial-state_part_in_r²SCAN_eV": -0.51, "final-state_part_in_r²SCAN_eV": 0.12}], "in_r²SCAN": {"bader_charge_without_and_with_the_hole_e": [1.75, 1.22], "correction_for_the_hole's_images_already_included_eV": 0.0}}, {"line": "Ta 4f7/2", "atom": "Ta7", "which_is": "surface Ta bonded to 5 N, and to F of the species", "atoms_like_it_with_itself": 2, "bond_lengths_ang": {"N": [2.16, 2.23, 2.24, 2.27, 2.29], "species F": [1.91]}, "height_over_the_clean_face's_outermost_heavy_atom_ang": -0.5, "binding_energy_eV": {"r²SCAN": 24.35, "RPBE": 24.17, "PBEsol": 24.12}, "shifts": [{"from": "the substrate's own line", "eV": {"r²SCAN": 0.33, "RPBE": 0.25, "PBEsol": 0.23}, "initial-state_part_in_r²SCAN_eV": 0.22, "final-state_part_in_r²SCAN_eV": 0.11}], "in_r²SCAN": {"bader_charge_without_and_with_the_hole_e": [2.2, 1.7], "range_of_the_like_atoms'_initial-state_shifts_from_this_one_eV": [0.0, 0.05], "correction_for_the_hole's_images_already_included_eV": 0.0}}], "agreement_of_the_functionals": {"shifts_whose_sign_they_agree_on": 6, "shifts_whose_sign_they_disagree_on": 0, "other_shifts_within_0.1_eV_of_zero_in_one_or_more": 1, "their_mean_span": "0.14 eV, or 5% of the shifts' mean size"}, "clean_face's_top_atoms'_binding_energies_in_r²SCAN_eV": ["N bonded to 5 Ta, 0.0 Å deep: 397.65", "Ta bonded to 5 N, 0.7 Å deep: 23.85", "N bonded to 5 Ta, 0.6 Å deep: 397.33"], "structure": {"about": "In Å, with z along the outward normal. The atoms with lines are numbered, and the rest of the species and the slab's nearest atoms follow.", "cell_ang": [[12.409, 0.0, 0.0], [0.0, 12.409, 0.0], [0.0, 0.0, 17.0]], "atoms": ["F1 0.00 0.00 0.00", "C2 -4.35 7.71 -1.24", "Ta3 -4.66 7.71 -3.99", "Ta4 -6.03 9.19 -1.96", "N5 -5.58 7.71 -0.62", "Ta6 -3.06 9.22 -2.09", "Ta7 0.17 -0.07 -1.90", "F -0.03 6.18 -0.01", "Ta 0.16 6.12 -1.91", "Ta -6.05 6.24 -1.97", "N -2.97 9.08 -4.21", "N 1.61 -1.66 -1.67", "Ta -3.06 6.20 -2.10", "N -4.62 10.82 -1.74", "N -2.98 6.34 -4.22", "N -6.12 9.41 -4.17", "N -1.43 7.71 -1.99", "N 1.74 1.51 -1.73", "N -6.10 6.01 -4.19", "N -1.47 -1.59 -2.00", "N -1.47 1.51 -1.96", "N 0.08 -0.23 -4.18", "N -7.67 10.80 -1.95", "N -7.78 7.70 -2.05", "N -4.57 7.70 -6.32", "N 1.61 4.52 -1.66", "Ta -7.51 7.70 -4.22", "Ta -4.43 10.78 -4.09", "N 1.70 7.71 -1.76", "Ta 3.08 -0.13 -2.09", "N -1.47 4.56 -2.00", "Ta -1.66 10.84 -4.19"]}, "run_times": ["the ground state of a slab in VASP, in PBEsol and then RPBE and then r²SCAN (99 atoms): 3,724 s on 16 vCPUs (AMD EPYC).", "a core hole of a slab in VASP, in PBEsol and then RPBE and then r²SCAN, 7 runs (99 atoms): 1,604 to 2,829 s each on 16 vCPUs (AMD EPYC, Intel Xeon)."]}